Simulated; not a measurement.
{"material": "C2/m CuAl(001) on P6₃/mmc Pt₂Si₃(10-10)", "family": "joints between two conductors", "design": {"substrate": "Pt2Si3", "film": "CuAl", "fit": 1}, "method": "One abrupt interface between two stoichiometric slabs in vacuum, at 0 K, with the film strained to the substrate. Indices are on the axes of each space group's standard setting. Each crystal was relaxed beforehand in r²SCAN+rVV10 in VASP. The learned potential PET-MAD ranked its faces and endings, and with D3 chose the arrangement, and but for magnetic metals and some other magnets set the film's thinning and inner displacements and each slab's far face, which DFT holds as they are. r²SCAN+rVV10 in our DFT code (PAW, 480 eV, dipole correction) relaxed up to 6 Å on each side of the interface, and the same atoms of each slab alone, for up to three pairs of endings. The values are those of the pair with the highest work of separation less the cost of its two cuts, which is the potential's less what the bare slabs gain in DFT.", "check_against_measurements": {"summary": "The works were compared with published values for 30 pairs. The 6 pairs of solid elements, whose values rest on estimated surface energies, were 0.27 J/m² off (root mean square), but the 24 of a metal on a carbide, nitride or boride, mostly measured as liquid drops and then raised by 28% (the median by which the solid metals' calculated surface energies exceed their liquids' measured surface tensions), were 1.3 J/m² too high on average, and their differences hardly beat predicting none (1.15 against 1.26 J/m²). The work functions of 41 faces, nearly all of elements, were 0.31 eV off, and 0.11 eV too low on average. Works between other compounds, and the distance, are unchecked. About a fifth of the library was added after this comparison: most of its magnets, ordered alloys and semimetals, every crystal of over 24 atoms, and those with Pr, Nd or a noble gas.", "properties": {"work of separation": {"bar": "missed, with an error in a change of 1.18 J/m², against a bar of 0.45 and 1.44 for predicting no change", "least_change_taken_as_resolved": "1.45 J/m²"}, "contact potential": {"bar": "missed, with an error in a change of 0.41 eV, against a bar of 0.30 and 0.82 for predicting no change", "least_change_taken_as_resolved": "0.45 eV"}}}, "warnings": ["Nothing tests how far the two crystals would react in time, or whether this interface could be grown. Other faces, endings or oxygen contents can give very different values."], "substrate": {"formula": "Pt2Si3", "space_group": "P6_3/mmc", "lattice_lengths_A": [3.903, 3.903, 12.003], "face": "(10-10)", "cells_in_the_ending": 1, "outer_planes_before_relaxing": "Si, Pt₂Si₂ at 1.1 Å, Pt₂Si₂ at 2.3 Å (the cut goes through a plane of Si₂, and leaves it partly filled, with Si)", "on_the_relaxed_bare_face": "each element's outermost atom lies at a depth of 0.0 Å for Si and 0.8 Å for Pt", "bare_work_function_eV": 4.97}, "film": {"formula": "CuAl", "space_group": "C2/m", "lattice_lengths_A": [11.932, 4.062, 6.834], "face": "(001)", "cells_in_the_ending": 1, "outer_planes_before_relaxing": "Cu₂, Al₂ at 1.4 Å, Al at 1.7 Å, Cu₂ at 3.0 Å", "on_the_relaxed_bare_face": "each element's outermost atom lies at a depth of 0.0 Å for Cu and 1.2 Å for Al", "note": "The lattice lengths are the unstrained crystal's, and the bare levels the strained film's.", "bare_work_function_eV": 4.45}, "fit": "2 cells of CuAl(001) on 1 of Pt₂Si₃(10-10), with [010] along [1-210], in 46.8 Å² and 100 atoms; the film is strained by +0.6% and −3.9% in the plane and +1.3% along its normal", "values": {"work_of_separation_J_per_m2": 2.45, "shortest_distance_across_A": 2.23, "contact_potential_eV": -0.52}, "standard_errors": {"work_of_separation_J_per_m2": 0.01, "contact_potential_eV": 0.18}, "definitions": {"work_of_separation_J_per_m2": "The energy to part the interface into two relaxed slabs, with the film still strained.", "shortest_distance_across_A": "The shortest distance between an atom of the substrate and one of the film.", "contact_potential_eV": "The film's work function less the substrate's, on the bare faces that join.", "standard_errors": "Rough allowances for tied endings, a field in a slab, charge in r²SCAN's bands or a semimetal's gap on the k-mesh. They aren't statistical, and leave out the method's own error."}, "search": ["the learned potential PET-MAD, with D3's dispersion, relaxed 30 placings of 3 pairs of endings, and has a work of separation of 2.47 J/m² for this one", "Pt₂Si₃ ends, before relaxing and in one cell of its face, in Si, Pt₂Si₂ at 1.1 Å, Pt₂Si₂ at 2.3 Å (the cut goes through a plane of Si₂, and leaves it partly filled, with Si)", "CuAl ends, before relaxing and in one cell of its face, in Cu₂, Al₂ at 1.4 Å, Al at 1.7 Å, Cu₂ at 3.0 Å"], "other_endings": ["in the same DFT with CuAl ending in Cu₂, CuAl₂ at 1.3 Å, Cu₂ at 2.7 Å, which ranks 0.15 J/m² behind: contact potential −0.16 eV and work of separation 2.43 J/m², with a bare work function of 4.81 eV for CuAl and Cu–Si nearest across (its joined cell's furthest atom, of Cu, moved 0.26 Å)", "in the same DFT with CuAl ending in CuAl₂, Cu₂ at 1.3 Å, Al₂ at 2.7 Å, which ranks 0.29 J/m² behind: contact potential −1.05 eV and work of separation 2.16 J/m², with a bare work function of 3.92 eV for CuAl and Cu–Si nearest across (its joined cell's furthest atom, of Si, moved 0.62 Å)", "another pair of endings ties with the first, in this ranking or in the potential's alone, so its values could have come first"], "bonding": "shortest distance across 2.23 Å (Cu–Si, the film's atom first); contacts within 1.17 times their covalent radii and 0.7 Å of both atoms' shortest: Cu–Si 8.5 per nm² at 2.23–2.35 Å, Al–Si 2.1 per nm² at 2.54 Å, Cu–Pt 8.5 per nm² at 2.83–2.92 Å", "structure": {"cell_A": [[3.903, 0.0, 0.0], [0.0, 12.003, 0.0], [0.0, 0.0, 43.2]], "symbols": "Si Pt Pt Si Si Pt Pt Si Si Si Si Pt Pt Si Si Pt Pt Si Si Si Si Pt Pt Si Si Pt Pt Si Si Si Si Pt Pt Si Si Pt Pt Si Si Si Al Cu Al Cu Cu Al Al Al Cu Cu Al Cu Al Cu Cu Al Al Al Cu Cu Al Cu Al Cu Cu Al Al Al Cu Cu Al Cu Al Cu Cu Al Al Al Cu Cu Al Cu Al Cu Cu Al Al Al Cu Cu Al Cu Al Cu Cu Al Al Al Cu Cu", "substrate_atoms": 40, "positions_from_the_learned_potential_A": [[3.9, 9.01, 6.86], [1.95, 10.37, 7.58], [1.95, 7.65, 7.58], [1.95, 5.26, 7.61], [1.95, 0.76, 7.61], [3.9, 1.65, 8.69], [3.9, 4.37, 8.68], [3.9, 6.77, 8.68], [3.9, 11.25, 8.67], [1.95, 9.0, 9.83], [1.95, 3.01, 9.71], [3.9, 10.36, 10.91], [0.0, 7.65, 10.92], [0.0, 5.22, 10.91], [3.9, 0.78, 10.91], [1.95, 1.64, 12.03], [1.95, 4.36, 12.03], [1.95, 6.78, 12.03], [1.95, 11.23, 12.03], [3.9, 9.0, 13.15], [3.9, 3.0, 13.15], [1.95, 10.36, 14.27], [1.95, 7.64, 14.27], [1.95, 5.19, 14.28], [1.96, 0.81, 14.27], [0.0, 1.66, 15.42], [0.0, 4.34, 15.44], [3.9, 6.72, 15.31], [0.0, 11.28, 15.3], [1.97, 8.99, 16.52], [1.96, 3.04, 16.58], [0.02, 10.33, 17.46], [0.02, 7.65, 17.48], [0.02, 5.27, 17.67], [0.01, 0.72, 17.63], [1.96, 1.59, 18.74], [1.98, 4.41, 18.82], [1.97, 6.89, 18.67], [1.97, 11.14, 18.62], [0.02, 2.92, 19.68], [0.03, 7.15, 36.34], [1.98, 8.59, 36.31], [1.98, 4.0, 36.21], [1.98, 6.36, 35.14], [0.03, 4.79, 35.05], [1.98, 8.66, 33.8], [0.03, 6.66, 33.55], [1.98, 4.67, 33.28], [0.03, 8.55, 32.09], [1.98, 6.93, 32.01], [0.03, 3.26, 30.76], [1.98, 4.7, 30.74], [0.03, 6.16, 30.71], [0.03, 8.47, 29.46], [1.98, 6.86, 29.35], [1.98, 4.74, 28.15], [1.98, 8.75, 27.9], [0.03, 6.75, 27.64], [0.03, 4.63, 26.44], [1.98, 3.01, 26.33], [1.98, 5.37, 25.12], [0.03, 6.81, 25.06], [1.98, 8.27, 25.0], [0.03, 4.58, 23.84], [1.98, 2.96, 23.76], [0.02, 6.84, 22.47], [1.98, 4.79, 22.25], [1.98, 8.84, 21.91], [1.98, 6.7, 20.9], [0.02, 5.01, 20.71], [1.98, 1.15, 36.34], [0.03, 2.59, 36.31], [0.03, 10.01, 36.21], [0.03, 0.36, 35.14], [1.98, 10.79, 35.05], [0.03, 2.66, 33.8], [1.98, 0.66, 33.55], [0.03, 10.67, 33.28], [1.98, 2.55, 32.09], [0.03, 0.93, 32.01], [1.98, 9.26, 30.76], [0.03, 10.71, 30.74], [1.98, 0.15, 30.71], [1.98, 2.47, 29.46], [0.03, 0.86, 29.35], [0.03, 10.74, 28.15], [0.03, 2.74, 27.9], [1.98, 0.75, 27.64], [1.98, 10.63, 26.44], [0.03, 9.02, 26.33], [0.03, 11.31, 25.06], [1.98, 0.76, 25.1], [0.03, 2.21, 25.07], [1.98, 10.59, 23.72], [0.03, 8.96, 23.68], [1.98, 0.86, 22.54], [0.03, 10.8, 22.14], [0.02, 2.79, 22.18], [0.02, 0.82, 20.75], [1.98, 11.12, 20.85]], "relaxed_positions_A": [[3.9, 9.01, 6.86], [1.95, 10.37, 7.58], [1.95, 7.65, 7.58], [1.95, 5.26, 7.61], [1.95, 0.76, 7.61], [3.9, 1.65, 8.69], [3.9, 4.37, 8.68], [3.9, 6.77, 8.68], [3.9, 11.25, 8.67], [1.95, 9.0, 9.83], [1.95, 3.01, 9.71], [3.9, 10.36, 10.91], [0.0, 7.65, 10.92], [0.0, 5.22, 10.91], [3.9, 0.78, 10.91], [1.95, 1.64, 12.03], [1.95, 4.36, 12.03], [1.95, 6.78, 12.03], [1.95, 11.23, 12.03], [3.9, 9.0, 13.15], [3.9, 3.0, 13.15], [1.95, 10.35, 14.27], [1.95, 7.64, 14.28], [1.96, 5.19, 14.29], [1.95, 0.8, 14.28], [0.0, 1.66, 15.4], [0.01, 4.33, 15.44], [3.91, 6.72, 15.34], [0.0, 11.27, 15.33], [1.96, 8.98, 16.58], [1.96, 3.04, 16.65], [0.01, 10.33, 17.47], [0.01, 7.65, 17.49], [0.01, 5.26, 17.67], [0.01, 0.72, 17.63], [1.96, 1.58, 18.79], [1.97, 4.41, 18.83], [1.96, 6.89, 18.68], [1.96, 11.13, 18.64], [0.01, 2.93, 19.73], [0.02, 7.16, 36.43], [1.97, 8.6, 36.4], [1.97, 4.01, 36.31], [1.97, 6.37, 35.24], [0.02, 4.8, 35.14], [1.97, 8.67, 33.9], [0.02, 6.67, 33.64], [1.97, 4.68, 33.37], [0.02, 8.56, 32.18], [1.97, 6.94, 32.11], [0.02, 3.26, 30.85], [1.97, 4.71, 30.83], [0.02, 6.16, 30.81], [0.02, 8.48, 29.55], [1.97, 6.87, 29.44], [1.97, 4.74, 28.25], [1.97, 8.75, 27.99], [0.02, 6.76, 27.73], [0.02, 4.64, 26.53], [1.97, 3.02, 26.42], [1.97, 5.37, 25.22], [0.02, 6.83, 25.12], [1.97, 8.31, 25.06], [0.02, 4.61, 23.93], [1.97, 2.95, 23.83], [0.02, 6.85, 22.49], [1.97, 4.81, 22.34], [1.97, 8.84, 21.88], [1.97, 6.65, 20.91], [0.02, 4.98, 20.79], [1.97, 1.16, 36.43], [0.02, 2.59, 36.4], [0.02, 10.01, 36.31], [0.02, 0.37, 35.24], [1.97, 10.8, 35.14], [0.02, 2.67, 33.9], [1.97, 0.66, 33.64], [0.02, 10.68, 33.37], [1.97, 2.56, 32.18], [0.02, 0.94, 32.11], [1.97, 9.27, 30.85], [0.02, 10.72, 30.83], [1.97, 0.16, 30.81], [1.97, 2.48, 29.55], [0.02, 0.87, 29.44], [0.02, 10.75, 28.25], [0.02, 2.75, 27.99], [1.97, 0.76, 27.73], [1.97, 10.64, 26.53], [0.02, 9.02, 26.42], [0.02, 11.28, 25.11], [1.97, 0.76, 25.17], [0.02, 2.21, 25.15], [1.97, 10.6, 23.76], [0.02, 8.96, 23.71], [1.97, 0.87, 22.59], [0.02, 10.78, 22.16], [0.02, 2.8, 22.26], [0.02, 0.84, 20.82], [1.97, 11.17, 20.87]], "largest_force_eV_per_A": 0.015}, "run_times": ["structure search with the learned potential PET-MAD and D3 (100 atoms): 222 s on 16 vCPUs (AMD EPYC).", "r²SCAN+rVV10 relaxation of a slab in our DFT code, 7 runs (40 to 100 atoms): 74 to 607 s each on 16 vCPUs (AMD EPYC, Intel Xeon).", "r²SCAN+rVV10 single point of a slab in our DFT code, 7 runs (40 to 100 atoms): 39 to 454 s each on 16 vCPUs (AMD EPYC, Intel Xeon)."]}